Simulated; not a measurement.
{"formula": "NbPd2Au2", "space_group": "C2/m", "property": "relaxed structure and formation energy", "method": {"name": "r²SCAN", "program": "our DFT code", "known_error": "On alloys and other crystals with few anions or none in our tests, it missed measured formation enthalpies by 0.05 eV per atom and volumes by 1.5% on average. Its competing phases and elements may have used any of our builds. Put on one zero, their energies agreed within 0.13 meV per atom in nine of ten, but about one magnetic run in fifty ended in another state."}, "notes": ["A learned potential took the relaxation's first steps, and DFT finished it. No distortion of lower symmetry was looked for, except any that an order of spins or orbitals brings, so the crystal may be unstable against one.", "The values with spin–orbit coupling rest on a further run, with no atom moved. All the others leave it out. In our tests on six compounds, our DFT code and VASP differed by 0.01 eV per atom on average in the coupling's effect on the formation energy.", "The hull is built from a list of measured and predicted phases of these elements, in the same method. Most of those were relaxed by a learned potential and then loosely by DFT, which in a few left the potential's cell as it was.", "In our tests the cohesive energies of 22 transition metals missed by 0.4 eV per atom on average, and a compound carries its elements' errors in proportion.", "The states at the Fermi level are averaged over about 0.1 eV.", "The formation energy is relative to bcc Nb, fcc Pd (ferromagnetic in r²SCAN, unlike the real metal; the moments lower that metal by about 10 meV per Pd atom) and fcc Au.", "Our list of phases has no other structure of this formula, so none was compared."], "values": {"formation_energy_eV_per_atom": -0.324, "energy_above_hull_meV_per_atom": 0, "cohesive_energy_eV_per_atom": 4.62, "band_gap_eV": 0.0, "states_at_fermi_level_per_eV_per_atom": 0.37, "unenhanced_sommerfeld_coefficient_mJ_per_K2_per_mol_of_atoms": 0.87, "density_g_per_cm3": 14.37, "volume_Å3_per_atom": 16.17, "magnetic_order": "none", "formation_energy_with_spin_orbit_eV_per_atom": -0.343, "band_gap_with_spin_orbit_eV": 0.0, "states_at_fermi_level_with_spin_orbit_per_eV_per_atom": 0.36, "dimensions_of_bonding": 3, "is_polar": false, "nearest_neighbours_Å": {"Nb–Pd": 2.77, "Au–Au": 2.81}, "neighbours": {"Nb": "6 Pd (4 at 2.77 and 2 at 2.85 Å) and 6 Au (4 at 2.84 and 2 at 2.89 Å) [cuboctahedron]", "Pd": "3 Nb (2 at 2.77 and 1 at 2.85 Å), 3 Pd (2 at 2.79 and 1 at 3.01 Å) and 6 Au at 2.81 to 2.89 Å [cuboctahedron]", "Au": "3 Au (2 at 2.81 and 1 at 2.86 Å), 6 Pd at 2.81 to 2.89 Å and 3 Nb (2 at 2.84 and 1 at 2.89 Å) [cuboctahedron]"}, "shortest_distances_of_other_pairs_Å": {"Nb–Nb": 3.95}, "lowest_mixture_of_other_formulas": [{"formula": "Nb2Pd4Au3", "space_group": "C2/m", "share_of_atoms": 0.9, "formation_energy_eV_per_atom": -0.326, "structure_is_from": "Alexandria"}, {"formula": "Au", "share_of_atoms": 0.1}], "energy_above_that_mixture_meV_per_atom": -30}, "structure": {"cell": {"a": 8.929, "b": 3.947, "c": 6.363, "beta": 133.86}, "sites": [["Nb", "2a", 0, 0, 0], ["Pd", "4i", 0.3963, 0, 0.1873], ["Au", "4i", 0.2017, 0, 0.6025]], "relaxed_in": "r²SCAN", "before_relaxation": {"source": "a guess, made by putting other elements into another crystal's structure, and relaxing or resizing it with learned potentials", "space_group": "C2/m", "cell": {"a": 8.964, "b": 3.946, "c": 6.379, "beta": 133.96}, "sites": [["Nb", "2a", 0, 0, 0], ["Pd", "4i", 0.3933, 0, 0.1857], ["Au", "4i", 0.2016, 0, 0.6008]]}}, "notes_on_the_results": {"notes": ["The relaxed crystal is itself among the listed phases, one built by analogy with a form of TaPd₂Au₂.", "No lower state came from starting with parallel or opposed spins."]}, "run_times": {"relaxation_and_ground_state": ["The learned potential PET-MAD, first guess at the structure, which DFT may not use (5 atoms): 12 s on 4 vCPUs (AMD EPYC).", "Our DFT code, r²SCAN single point, 6 runs (5 atoms): from 9 s (384 k-points, light settings) to 20 s (1,215 k-points) on 4 vCPUs (AMD EPYC), summing to 81 s.", "Our DFT code, r²SCAN single point, 5 runs (10 atoms, 192 k-points, spin-polarised, light settings): 7 to 18 s each on 16 vCPUs (AMD EPYC), summing to 62 s.", "Our DFT code, r²SCAN relaxation (5 atoms, 500 k-points, 5 steps): 8 s on 16 vCPUs (AMD EPYC).", "Our DFT code, r²SCAN single point with band energies (5 atoms, 560 k-points, bands at 710 k-points): 9 s on 16 vCPUs (AMD EPYC).", "Our DFT code, r²SCAN single point with density of states (5 atoms, 288 k-points, 2,304-point k-mesh for the density of states): 8 s on 16 vCPUs (AMD EPYC).", "Our DFT code, r²SCAN+SOC single point with density of states (5 atoms, 288 k-points, 2,304-point k-mesh for the density of states): 40 s on 16 vCPUs (AMD EPYC).", "Together these used 40 vCPU-minutes."]}}